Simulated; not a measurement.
{"formula": "Sr3Al2Sb4", "space_group": "C2/m", "property": "Bader charges", "method": {"name": "r²SCAN+rVV10, with Bader's analysis of the density", "program": "our DFT code", "known_error": "In our tests on over 100 crystals, our DFT code's and VASP's mean charges of an element differed by 0.01 e in the median, and by about 0.3 e at most, in perchlorates, where our DFT code's match a calculation with all the electrons."}, "notes": ["Sites are numbered by element in the order of the structure's list, and are given only where an element's atoms differ by 0.05 e or more.", "A Bader charge is not an oxidation state: in a salt it's usually smaller, and in an alloy it also counts how the atoms share the space.", "Our own script averages the atoms' charges, and gives any maximum of the density on a bond between two like atoms of a non-metal or metalloid to those atoms.", "Electrons between the atoms, as in an electride, count as an atom's unless the density has a maximum there.", "The values leave out spin–orbit coupling."], "caution": "The crystal's structure or ground state is in some doubt; see the notes after the results.", "structure": {"cell": {"a": 16.776, "b": 4.415, "c": 8.085, "beta": 109.47}, "sites": [["Sr", "2a", 0, 0, 0], ["Sr", "4i", 0.1242, 0, 0.5437], ["Al", "4i", 0.3282, 0, 0.017], ["Sb", "4i", 0.2149, 0, 0.2032], ["Sb", "4i", 0.4744, 0, 0.2755]], "relaxed_in": "r²SCAN+rVV10", "starting_structure": "a calculated one from the Open Quantum Materials Database"}, "values": {"mean_charges_e": {"Sr": 1.41, "Al": 1.54, "Sb": -1.83}, "charges_of_unlike_sites_e": {"Sr1": 1.38, "Sr2": 1.43, "Sb1": -1.88, "Sb2": -1.78}, "mean_basin_volumes_Å3": {"Sr": 21.2, "Al": 12.0, "Sb": 48.7}}, "ground_state": {"method": "r²SCAN+rVV10", "program": "our DFT code", "energy_above_hull_meV_per_atom": 51, "magnetic_order": "none"}, "notes_on_the_results": {"notes": ["The remaining notes are on the crystal's structure and ground state.", "The crystal lies 51 meV per atom above another structure of this formula, one built by analogy with a form of Sr₃Al₂As₄, in space group C2/c.", "The ground state's bands, in r²SCAN+rVV10, touch or overlap only slightly, and that functional can close a real gap."]}, "run_times": {"this_property": ["Our DFT code, r²SCAN+rVV10 single point with Bader charges (9 atoms, 405 k-points): 17 s on 16 vCPUs (AMD EPYC)."]}}